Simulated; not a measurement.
{"series": "Capture at the levels of Hf_In–N_O in bixbyite In₂O₃", "what_changes": "the charge", "about": "These values are gathered from the members' own records, and the series may have further members that aren't given here. A pair of members is compared in the methods that have both. The methods disagree on it if two put it in opposite orders, each by more than any stated margin, and it's otherwise too close to tell if one is within that margin. Signs are counted likewise. A percentage is null where the mean size is within the margin. Agreement between methods doesn't show that they're right.", "quantities": [{"quantity": "the level above the valence band, in eV", "methods_and_checks": ["DFT, in supercells of 120 to 224 sites, with the screened hybrid HSE06, r²SCAN with 1/ε∞ of exact exchange (DD-r²SCAN), the middle-range hybrid HISS and plain r²SCAN. Each has its own band edges and its own curves, along the line between the two charges' minima. A small v is a vacancy. HSE06's levels passed their lab check, missing 55 measured ones, mostly in Si, Ge and GaN, by 0.13 eV on average (10% of the gap), while HISS's and r²SCAN's failed it. HSE06's differences within a host missed by 0.14 eV, nearly their own mean size, its only three in oxides were about 0.4 eV too shallow, and no gate oxide or silicon nitride was checked."], "members": [{"member": "(+3/+2)", "note": "It lies on site 2 of In's 2 kinds (6 O at a mean 2.19 Å in the crystal). Its own record has further notes.", "HSE06": 0.89, "DD-r²SCAN": 1.4, "HISS": 1.45, "r²SCAN": 0.12}, {"member": "(+1/0)", "note": "It lies on site 2 of In's 2 kinds (6 O at a mean 2.19 Å in the crystal). Its own record has further notes.", "HSE06": 1.46, "DD-r²SCAN": 2.06, "HISS": 2.06, "r²SCAN": 0.82}], "agreement": {"margin": 0.03, "all methods": {"on_each_member's_sign": {"disagree": 0}, "on_each_pair's_order": {"disagree": 0}}, "DD-r²SCAN against HSE06": {"on_each_member's_sign": {"disagree": 0}, "on_each_pair's_order": {"disagree": 0}, "mean_difference": 0.555, "mean_absolute_difference_as_percent_of_the_mean_size": 47.2, "mean_absolute_difference_in_changes_between_members_as_percent_of_their_mean_size": 15.8}, "HISS against HSE06": {"on_each_member's_sign": {"disagree": 0}, "on_each_pair's_order": {"disagree": 0}, "mean_difference": 0.58, "mean_absolute_difference_as_percent_of_the_mean_size": 49.4, "mean_absolute_difference_in_changes_between_members_as_percent_of_their_mean_size": 7.0}, "r²SCAN against HSE06": {"on_each_member's_sign": {"disagree": 0}, "on_each_pair's_order": {"disagree": 0}, "mean_difference": -0.705, "mean_absolute_difference_as_percent_of_the_mean_size": 60.0, "mean_absolute_difference_in_changes_between_members_as_percent_of_their_mean_size": 22.8}}}, {"quantity": "the mean of the two charges' relaxation energies, in eV", "methods_and_checks": ["DFT, in supercells of 120 to 224 sites, with the screened hybrid HSE06, r²SCAN with 1/ε∞ of exact exchange (DD-r²SCAN), the middle-range hybrid HISS and plain r²SCAN. Each has its own band edges and its own curves, along the line between the two charges' minima. A small v is a vacancy. These missed their lab check: 20 in HSE06, mostly in GaN, were too large by 0.17 eV on average (53% of their mean), as an offset and not a factor, though changes within a host were good to 28%."], "members": [{"member": "(+3/+2)", "note": "It lies on site 2 of In's 2 kinds (6 O at a mean 2.19 Å in the crystal). Its own record has further notes. r²SCAN's rests on an extended curve.", "HSE06": 1.23, "DD-r²SCAN": 1.32, "HISS": 1.41, "r²SCAN": 1.01}, {"member": "(+1/0)", "note": "It lies on site 2 of In's 2 kinds (6 O at a mean 2.19 Å in the crystal). Its own record has further notes.", "HSE06": 1.02, "DD-r²SCAN": 1.11, "HISS": 1.22, "r²SCAN": 0.83}], "agreement": {"margin": 0.03, "all methods": {"on_each_member's_sign": {"disagree": 0}, "on_each_pair's_order": {"disagree": 0}}, "DD-r²SCAN against HSE06": {"on_each_member's_sign": {"disagree": 0}, "on_each_pair's_order": {"disagree": 0}, "mean_difference": 0.09, "mean_absolute_difference_as_percent_of_the_mean_size": 8.0, "mean_absolute_difference_in_changes_between_members_as_percent_of_their_mean_size": 0.0}, "HISS against HSE06": {"on_each_member's_sign": {"disagree": 0}, "on_each_pair's_order": {"disagree": 0}, "mean_difference": 0.19, "mean_absolute_difference_as_percent_of_the_mean_size": 16.9, "mean_absolute_difference_in_changes_between_members_as_percent_of_their_mean_size": 9.5}, "r²SCAN against HSE06": {"on_each_member's_sign": {"disagree": 0}, "on_each_pair's_order": {"disagree": 0}, "mean_difference": -0.205, "mean_absolute_difference_as_percent_of_the_mean_size": 18.2, "mean_absolute_difference_in_changes_between_members_as_percent_of_their_mean_size": 14.3}}}, {"quantity": "the classical barrier to capturing an electron, in eV, where the level is in the gap and the curves give one under 2.5", "methods_and_checks": ["DFT, in supercells of 120 to 224 sites, with the screened hybrid HSE06, r²SCAN with 1/ε∞ of exact exchange (DD-r²SCAN), the middle-range hybrid HISS and plain r²SCAN. Each has its own band edges and its own curves, along the line between the two charges' minima. A small v is a vacancy. These missed their lab check: half of 16 in HSE06 were 0.12 to 2.3 eV where the measured activation energy is under 0.09, so a high one doesn't show that the real capture is slow."], "members": [{"member": "(+3/+2)", "note": "It lies on site 2 of In's 2 kinds (6 O at a mean 2.19 Å in the crystal). Its own record has further notes. r²SCAN's rests on an extended curve.", "HSE06": 0.03, "HISS": 0.07, "r²SCAN": 0.04}, {"member": "(+1/0)", "note": "It lies on site 2 of In's 2 kinds (6 O at a mean 2.19 Å in the crystal). Its own record has further notes.", "HSE06": 0.0, "DD-r²SCAN": 0.02, "HISS": 0.01, "r²SCAN": 0.0}]}, {"quantity": "the classical barrier to capturing a hole, in eV, where the level is in the gap and the curves give one under 2.5", "methods_and_checks": ["DFT, in supercells of 120 to 224 sites, with the screened hybrid HSE06, r²SCAN with 1/ε∞ of exact exchange (DD-r²SCAN), the middle-range hybrid HISS and plain r²SCAN. Each has its own band edges and its own curves, along the line between the two charges' minima. A small v is a vacancy. These missed their lab check: half of 16 in HSE06 were 0.12 to 2.3 eV where the measured activation energy is under 0.09, so a high one doesn't show that the real capture is slow."], "members": [{"member": "(+3/+2)", "note": "It lies on site 2 of In's 2 kinds (6 O at a mean 2.19 Å in the crystal). Its own record has further notes.", "HSE06": 0.02, "DD-r²SCAN": 0.01, "HISS": 0.0}, {"member": "(+1/0)", "note": "It lies on site 2 of In's 2 kinds (6 O at a mean 2.19 Å in the crystal). Its own record has further notes. r²SCAN's rests on an extended curve.", "r²SCAN": 0.0}]}]}